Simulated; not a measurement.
{"material": "Ta(110) on PdCoO₂(01−12) (delafossite structure)", "family": "metal films on ceramics with which they would react", "design": {"metal": "Ta(110)", "substrate": "PdCoO2(01-12)"}, "interface": "Ta(110) on PdCoO₂(01−12) (delafossite structure)", "metal_structure": "bcc", "model": "A clean film on a clean face, at 0 K. It is strained to a common cell with at least six of its atoms to a layer, and never to a smaller one or a multiple of that, even where the two lattices match, so it usually meets the face at many different sites. The work of adhesion is the work to part them, or twice the metal's surface energy if that is less. The contact angle follows from it by the Young–Dupré equation.", "method": "r²SCAN+rVV10 with PAW at 450 eV, in the DFT code. The learned potential PET-MAD searched for the face's reconstruction and the film's placing, and DFT relaxed the lowest that it found, with the ceramic's lower half held and the film's outer layers rigid. There is no dipole correction. Each material's crystal and surface energy, and an insulator's band edges, were calculated once beforehand, and aren't among this design's timed runs.", "check_against_measurements": {"summary": "This method failed its check. On 45 pairs that would react, changes in the work of adhesion were 1.3 J/m² from those of liquid drops, mostly read at second hand, where 0.45 was allowed and predicting none gives 0.94. Under half of the large changes had the right sign. The drops' works were divided by 0.78, for temperature. A real drop lies on the products of its reaction, while this film lies on the unreacted crystal. The angle was not scored, and the height and any barrier are unchecked.", "properties": {}}, "known_limit": "There is no Hubbard U, and no spin unless the metal is a magnet, so the oxide's metal ions at the cut face may be poorly described.", "caution": "Some of these results are doubtful; see the notes after them.", "work_of_adhesion_J_per_m2": 3.99, "work_to_part_J_per_m2": 3.99, "work_to_part_before_sides_relax_J_per_m2": 4.72, "work_to_part_by_PET_MAD_J_per_m2": 3.63, "given_back_as_sides_relax_J_per_m2": {"film": 0.09, "ceramic": 0.64}, "contact_angle_degrees": 67, "metal_surface_energy_J_per_m2": 2.86, "ceramic_surface_energy_mean_of_both_faces_J_per_m2": 1.72, "first_layer_above_highest_ceramic_atom_angstrom": 1.5, "first_layer_to_nearest_ceramic_atom": {"Ta–O": {"least_angstrom": 1.96, "mean_angstrom": 2.48, "film_atoms": 9, "film_atoms_near_the_least": 5, "near_means_within_angstrom": 0.35}, "Ta–Co": {"least_angstrom": 2.44, "mean_angstrom": 2.94, "film_atoms": 9, "film_atoms_near_the_least": 4, "near_means_within_angstrom": 0.35}, "Ta–Pd": {"least_angstrom": 2.58, "mean_angstrom": 3.03, "film_atoms": 9, "film_atoms_near_the_least": 4, "near_means_within_angstrom": 0.35}}, "in_the_top_angstrom_of_a_cell_of_the_bare_face": "2 O, 1 Co and 1 Pd", "area_angstrom2": 69.0, "film_principal_strains": [0.0361, -0.037], "angle_as_laid_between_film_shortest_in_plane_bond_and_face_shortest_repeat_degrees": 28.6, "k_mesh": [5, 2, 1], "crystals": ["PdCoO₂ is indexed in R-3m, with a = 2.814 Å, c = 17.721 Å, as DFT relaxed it. It started from the Materials Project's entry mp-18919, which PET-MAD relaxed first."], "structure_relaxed_by_PET_MAD": {"cell_angstrom": [[5.627, 0.0, 0.0], [0.0, 12.253, 0.0], [0.0, 0.0, 27.992]], "elements": ["O", "O", "O", "O", "Co", "Co", "Co", "Co", "Pd", "Pd", "Pd", "Pd", "O", "O", "O", "O", "O", "O", "O", "O", "Co", "Co", "Co", "Co", "Pd", "Pd", "Pd", "Pd", "O", "O", "O", "O", "O", "O", "O", "O", "Co", "Co", "Co", "Co", "Pd", "Pd", "Pd", "Pd", "O", "O", "O", "O", "O", "O", "O", "O", "Co", "Co", "Co", "Co", "Pd", "Pd", "Pd", "Pd", "O", "O", "O", "O", "Ta", "Ta", "Ta", "Ta", "Ta", "Ta", "Ta", "Ta", "Ta", "Ta", "Ta", "Ta", "Ta", "Ta", "Ta", "Ta", "Ta", "Ta", "Ta", "Ta", "Ta", "Ta", "Ta", "Ta", "Ta", "Ta", "Ta", "Ta", "Ta", "Ta", "Ta", "Ta", "Ta", "Ta", "Ta", "Ta"], "positions_angstrom": [[5.627, 3.186, 5.5], [5.627, 9.313, 5.5], [2.814, 3.186, 5.5], [2.814, 9.313, 5.5], [1.406, 4.24, 6.032], [1.406, 10.366, 6.032], [4.22, 4.24, 6.032], [4.22, 10.366, 6.032], [5.627, 1.305, 6.061], [5.627, 7.431, 6.061], [2.813, 1.305, 6.061], [2.813, 7.431, 6.061], [5.627, 5.458, 6.496], [5.627, 11.585, 6.496], [2.813, 5.458, 6.496], [2.813, 11.585, 6.496], [1.407, 3.857, 7.834], [1.407, 9.984, 7.834], [4.22, 3.857, 7.834], [4.22, 9.984, 7.834], [5.627, 5.002, 8.335], [5.627, 11.128, 8.335], [2.814, 5.002, 8.335], [2.814, 11.128, 8.335], [1.406, 1.936, 8.358], [1.406, 8.062, 8.358], [4.22, 1.936, 8.358], [4.22, 8.062, 8.358], [1.407, 0.016, 8.875], [1.407, 6.143, 8.875], [4.22, 0.016, 8.875], [4.22, 6.143, 8.875], [0.003, 4.525, 10.176], [-0.002, 10.651, 10.176], [2.816, 4.528, 10.18], [2.813, 10.653, 10.176], [1.402, 5.675, 10.705], [1.404, 11.79, 10.712], [4.225, 5.673, 10.707], [4.222, 11.786, 10.715], [5.646, 2.586, 10.698], [5.615, 8.714, 10.685], [2.828, 2.592, 10.704], [2.8, 8.721, 10.696], [5.635, 0.672, 11.261], [5.626, 6.818, 11.24], [2.811, 0.673, 11.237], [2.811, 6.815, 11.23], [1.398, 5.174, 12.545], [1.407, 11.27, 12.551], [4.244, 5.158, 12.541], [4.215, 11.238, 12.558], [5.625, 0.064, 13.189], [5.621, 6.212, 13.21], [2.83, 0.091, 13.145], [2.808, 6.18, 13.136], [1.497, 3.238, 13.11], [1.312, 9.347, 13.101], [4.325, 3.221, 13.094], [4.123, 9.277, 13.132], [1.414, 1.17, 13.842], [1.441, 7.392, 13.968], [4.227, 1.253, 13.595], [4.175, 7.305, 13.866], [5.475, 7.736, 15.432], [2.852, 6.497, 15.561], [6.019, 4.967, 15.474], [4.848, 10.51, 15.443], [2.343, 9.219, 15.506], [4.162, 13.242, 15.535], [7.294, 11.894, 15.464], [3.391, 16.043, 15.502], [6.64, 14.557, 15.562], [6.957, 7.117, 17.818], [4.474, 5.743, 17.78], [1.936, 4.394, 17.796], [6.368, 9.832, 17.76], [3.868, 8.472, 17.772], [5.741, 12.537, 17.806], [3.233, 11.185, 17.774], [5.035, 15.278, 17.802], [2.561, 13.915, 17.812], [5.402, 7.788, 20.162], [2.901, 6.426, 20.162], [6.027, 5.065, 20.162], [4.777, 10.51, 20.162], [2.276, 9.149, 20.162], [4.151, 13.233, 20.162], [7.278, 11.872, 20.162], [3.526, 15.956, 20.162], [6.652, 14.595, 20.162], [6.965, 7.107, 22.492], [4.464, 5.746, 22.492], [1.963, 4.384, 22.492], [6.34, 9.83, 22.492], [3.839, 8.468, 22.492], [5.715, 12.552, 22.492], [3.214, 11.191, 22.492], [5.089, 15.275, 22.492], [2.588, 13.914, 22.492]]}, "structure_relaxed_by_DFT": {"cell_angstrom": [[5.627, 0.0, 0.0], [0.0, 12.253, 0.0], [0.0, 0.0, 27.992]], "elements": ["O", "O", "O", "O", "Co", "Co", "Co", "Co", "Pd", "Pd", "Pd", "Pd", "O", "O", "O", "O", "O", "O", "O", "O", "Co", "Co", "Co", "Co", "Pd", "Pd", "Pd", "Pd", "O", "O", "O", "O", "O", "O", "O", "O", "Co", "Co", "Co", "Co", "Pd", "Pd", "Pd", "Pd", "O", "O", "O", "O", "O", "O", "O", "O", "Co", "Co", "Co", "Co", "Pd", "Pd", "Pd", "Pd", "O", "O", "O", "O", "Ta", "Ta", "Ta", "Ta", "Ta", "Ta", "Ta", "Ta", "Ta", "Ta", "Ta", "Ta", "Ta", "Ta", "Ta", "Ta", "Ta", "Ta", "Ta", "Ta", "Ta", "Ta", "Ta", "Ta", "Ta", "Ta", "Ta", "Ta", "Ta", "Ta", "Ta", "Ta", "Ta", "Ta", "Ta", "Ta"], "positions_angstrom": [[5.627, 3.186, 5.5], [5.627, 9.313, 5.5], [2.814, 3.186, 5.5], [2.814, 9.313, 5.5], [1.406, 4.24, 6.032], [1.406, 10.366, 6.032], [4.22, 4.24, 6.032], [4.22, 10.366, 6.032], [5.627, 1.305, 6.061], [5.627, 7.431, 6.061], [2.813, 1.305, 6.061], [2.813, 7.431, 6.061], [5.627, 5.458, 6.496], [5.627, 11.585, 6.496], [2.813, 5.458, 6.496], [2.813, 11.585, 6.496], [1.407, 3.857, 7.834], [1.407, 9.984, 7.834], [4.22, 3.857, 7.834], [4.22, 9.984, 7.834], [5.627, 5.002, 8.335], [5.627, 11.128, 8.335], [2.814, 5.002, 8.335], [2.814, 11.128, 8.335], [1.406, 1.936, 8.358], [1.406, 8.062, 8.358], [4.22, 1.936, 8.358], [4.22, 8.062, 8.358], [1.407, 0.016, 8.875], [1.407, 6.143, 8.875], [4.22, 0.016, 8.875], [4.22, 6.143, 8.875], [-0.009, 4.506, 10.164], [0.007, 10.632, 10.166], [2.804, 4.508, 10.17], [2.821, 10.634, 10.169], [1.386, 5.659, 10.695], [1.417, 11.772, 10.705], [4.211, 5.657, 10.698], [4.237, 11.766, 10.708], [5.648, 2.558, 10.661], [5.611, 8.687, 10.654], [2.825, 2.565, 10.679], [2.795, 8.699, 10.683], [5.648, 0.651, 11.24], [5.612, 6.797, 11.214], [2.824, 0.651, 11.234], [2.795, 6.794, 11.227], [1.346, 5.131, 12.512], [1.431, 11.238, 12.538], [4.202, 5.123, 12.514], [4.259, 11.197, 12.543], [5.664, 0.052, 13.172], [5.571, 6.181, 13.204], [2.874, 0.047, 13.132], [2.761, 6.114, 13.126], [1.491, 3.204, 13.047], [1.31, 9.305, 13.051], [4.309, 3.187, 13.017], [4.124, 9.228, 13.088], [1.45, 1.184, 13.772], [1.405, 7.365, 13.92], [4.256, 1.239, 13.512], [4.115, 7.297, 13.836], [5.481, 7.82, 15.358], [2.879, 6.564, 15.52], [6.065, 5.03, 15.403], [4.829, 10.572, 15.341], [2.372, 9.288, 15.406], [4.166, 13.284, 15.457], [7.27, 11.931, 15.392], [3.404, 16.123, 15.383], [6.638, 14.624, 15.485], [6.962, 7.194, 17.768], [4.492, 5.802, 17.718], [1.952, 4.455, 17.72], [6.37, 9.89, 17.681], [3.903, 8.54, 17.701], [5.75, 12.584, 17.732], [3.222, 11.236, 17.695], [5.03, 15.329, 17.71], [2.558, 13.977, 17.74], [5.407, 7.836, 20.04], [2.906, 6.474, 20.04], [6.032, 5.113, 20.04], [4.781, 10.558, 20.04], [2.28, 9.197, 20.04], [4.156, 13.281, 20.04], [7.282, 11.92, 20.04], [3.531, 16.004, 20.04], [6.657, 14.643, 20.04], [6.97, 7.155, 22.37], [4.469, 5.794, 22.37], [1.968, 4.432, 22.37], [6.344, 9.878, 22.37], [3.843, 8.516, 22.37], [5.719, 12.601, 22.37], [3.218, 11.239, 22.37], [5.094, 15.323, 22.37], [2.593, 13.962, 22.37]]}, "notes_on_the_results": {"warnings": ["The ceramic's top, from which the height is taken, is at its highest O, and 0.37 Å above the bare face's. Of the atoms in its outer 1 Å, 3 of 4 O have risen by 0.22 to 0.37 Å, 4 of 4 Co have risen by 0.11 to 0.19 Å and 1 of 4 Pd has risen by 0.11 Å. The rest have kept their heights within 0.1 Å.", "The ceramic itself would cleave for less than the work of adhesion, at 3.44 J/m².", "By PET-MAD's energies of known phases, these two would react, by 0.93 eV an atom. This is their contact before any new phase has grown."]}, "run_times": ["search of a film's placings with PET-MAD (100 atoms): 81 s on 16 vCPUs (AMD EPYC).", "r²SCAN+rVV10 relaxation of a slab, 5 runs (36 to 100 atoms): 30 to 612 s each on 16 vCPUs (AMD EPYC, Intel Xeon)."]}